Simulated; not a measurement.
{"formula": "Sr3Ge2B6O16", "space_group": "P-1", "property": "point defect", "of": {"defect": "interstitial H"}, "method": {"name": "r²SCAN supercell at one k-point, searched from several starting structures in PBEsol, corrected for its size, and set against HSE06's band edges", "program": "VASP 6.6.1, with our DFT code for the band edges and the permittivity, and pydefect 0.10.1 for the correction", "known_error": "Hydrogen's levels were 0.07 eV from measured ones on average in eight semiconductors, though in wide gaps it came out deep where a shallow state is also seen; formation energies were 0.5 eV off for Schottky and Frenkel pairs, nearly all in halides, and a like calculation of neutral oxygen vacancies was 0.8 eV off."}, "notes": ["Charges from +1 to −1 were calculated, in a supercell of 108 atoms whose images lie 10.2 Å apart. There, at one mean-value k-point, away from Γ, VASP relaxed ten defect structures with PBEsol, and then, with r²SCAN, the best at each charge that the defect held. A relaxation stops, often at its first step in the second functional, once it is predicted to gain under 4 meV more in the first or 8 meV in the second, and that gain is counted. One that runs out of steps may have up to 50 meV left. The size correction (after Kumagai and Oba) uses a static permittivity of 7.4 to 9.2 by axis.", "Only its likeliest places were calculated, so a lower one may have been missed. Only the nearest neighbours are listed, so longer bonds may be left out. HSE06 often makes so wide a gap too narrow, by a few tenths of an eV or, in the widest, by over 2 eV, so levels may lie further from one edge or both than is given, and one just inside the true gap may be missed. The edges' error also passes into the formation energies of charged states, and of those with a shallow or localised carrier.", "The remaining notes are on the crystal's structure and ground state.", "The gap in r²SCAN is typically 20 to 30% too narrow, by our tests."], "caution": "Some of these results are doubtful; see the notes after them.", "structure": {"cell": {"a": 5.005, "b": 7.343, "c": 8.483, "alpha": 76.49, "beta": 77.2, "gamma": 89.74}, "sites": [["Sr", "1a", 0, 0, 0], ["Sr", "2i", 0.0967, 0.593, 0.7575], ["Ge", "2i", 0.2991, 0.1856, 0.553], ["B", "2i", 0.2707, 0.7422, 0.3042], ["B", "2i", 0.46, 0.3117, 0.9606], ["B", "2i", 0.4611, 0.0903, 0.2409], ["O", "2i", 0.0293, 0.3074, 0.6406], ["O", "2i", 0.1869, 0.3216, 0.9883], ["O", "2i", 0.266, 0.1827, 0.3535], ["O", "2i", 0.2935, 0.9639, 0.6885], ["O", "2i", 0.3312, 0.9347, 0.2043], ["O", "2i", 0.3748, 0.6112, 0.1974], ["O", "2i", 0.3871, 0.704, 0.454], ["O", "2i", 0.409, 0.7719, 0.9147]], "relaxed_in": "r²SCAN", "starting_structure": "a measured one from the Crystallography Open Database"}, "values": {"host_band_gap_eV": 6.61, "stable_charges": [1, -1], "transition_levels": [{"charges": "+1/-1", "above_valence_band_eV": 3.81, "below_conduction_band_eV": 2.8}], "formation_energy_with_fermi_level_at_valence_band_top_eV": {"+1": -1.78, "-1": 5.84}, "formation_energy_with_fermi_level_in_mid_gap_eV": 1.52, "growth_for_these_energies": {"favours_the_defect": "most", "chemical_potentials_from_elements_at_0_K_eV": {"H": -0.71}, "in_equilibrium_with": ["H₂ gas at 1000 K and 1 bar"]}}, "ground_state": {"method": "r²SCAN", "program": "our DFT code", "energy_above_hull_meV_per_atom": 0, "magnetic_order": "none"}, "notes_on_the_results": {"notes": ["Aligned by the mean electrostatic potential, HSE06's valence-band top lies 0.87 eV below r²SCAN's, and its conduction-band bottom 0.36 eV above r²SCAN's, whose gap is 5.38 eV with the supercell's settings. Unless it is said below, a deep level stays put while those edges move, so its depth changes by that edge's shift.", "The level (+1/−1) takes more than one electron at once (negative U), and there the charge 0 lies 0.86 eV higher with its electron self-trapped (and its self-interaction taken out).", "At a charge of +1, it has 1 O at 1.02 Å. At a charge of −1, it has 1 Ge at 1.56 Å.", "These further numbers aren't settled. The distortion that traps the electron costs 2.40 eV, so that its light would peak at 2.27 eV.", "With the Fermi level at the valence-band top, the formation energy is 2.88 eV at a charge of 0. By these runs that charge is never stable.", "H₂ is taken as no richer than at 1000 K and 1 bar, and all else is at 0 K. Steam and hydrogen's other gaseous compounds are counted only as solids at 0 K, so in a crystal that hydrogen reduces easily the true formation energy is higher. With the Fermi level less than 1.78 eV above the valence-band top, or less than 0.77 eV below the conduction-band bottom, its energy is below zero, so it would form until it had pushed the Fermi level back."]}, "run_times": {"this_property": ["Our DFT code, r²SCAN single point (27 atoms, 36 k-points): 20 s on 4 vCPUs (Intel Xeon).", "Our DFT code, HSE06 single point with band energies (27 atoms, 24 k-points, bands at 1 k-point): 2.9 min on 16 vCPUs (Intel Xeon).", "Our DFT code, r²SCAN single point with band energies (27 atoms, 72 k-points, bands at 4 k-points): 16 s on 16 vCPUs (Intel Xeon).", "Our DFT code, r²SCAN DFPT Γ-point phonons, permittivity and Born charges with their ground state (27 atoms, 36 k-points, further k-points of its own for the field's response): 73 s on 16 vCPUs (AMD EPYC).", "pydefect, finite-size charge corrections, 14 runs: 2 to 4 s each on 4 vCPUs (Intel Xeon), summing to 35 s.", "Its runs, timed or not, include those on the perfect crystal, and any on an element, but not those behind its hull of competing phases."]}}